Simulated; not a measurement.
{"formula": "C3H3NOS2", "space_group": "P2_1/c", "property": "band gap", "method": {"name": "HSE06, without phonons or spin–orbit coupling, but for the values that name the coupling", "program": "dft", "known_error": ""}, "structure": {"cell": {"a": 7.147, "b": 7.484, "c": 10.767, "beta": 117.21}, "sites": [["C", "4e", 0.0051, 0.1247, 0.3646], ["C", "4e", 0.2293, 0.6625, 0.6281], ["C", "4e", 0.384, 0.7087, 0.2304], ["H", "4e", 0.0978, 0.1405, 0.9849], ["H", "4e", 0.4825, 0.7245, 0.8294], ["H", "4e", 0.486, 0.6556, 0.1884], ["O", "4e", 0.2783, 0.5256, 0.5885], ["N", "4e", 0.0262, 0.7187, 0.5828], ["S", "4e", 0.2316, 0.5325, 0.2548], ["S", "4e", 0.2381, 0.0345, 0.4096]], "relaxed_in": "r²SCAN+rVV10", "starting_structure": "a measured one from the Crystallography Open Database"}, "values": {"band_gap_eV": 3.43, "gap_type": "direct", "valence_top_at": "Γ", "conduction_bottom_at": "Γ", "least_direct_gap_eV": 3.43, "band_gap_with_spin_orbit_eV": 3.43}, "ground_state": {"method": "r²SCAN+rVV10", "program": "dft", "energy_above_hull_meV_per_atom": 171, "band_gap_eV": 2.68, "magnetic_order": "none"}, "notes_on_the_results": {"notes": ["Spin–orbit coupling doesn't change the gap in r²SCAN on this structure, and so is taken not to change HSE06's."]}, "run_times": {"this_property": ["HSE06 single point with band energies (40 atoms, 24 k-points, bands at 4 k-points): 22 s on 32 vCPUs (AMD EPYC).", "r²SCAN single point (40 atoms, 24 k-points): 13 s on 4 vCPUs (AMD EPYC).", "r²SCAN single point (40 atoms, 72 k-points): 10 s on 16 vCPUs (AMD EPYC).", "r²SCAN single point with band energies, 2 runs (40 atoms, 24 k-points): 7 s (bands at 5 k-points) and 13 s (bands at 55 k-points) on 16 vCPUs (AMD EPYC).", "r²SCAN+SOC single point with band energies (40 atoms, 24 k-points, with a search for the band edges over many further k-points): 19 s on 16 vCPUs (AMD EPYC).", "Together these used 26 vCPU-minutes.", "Of these, the runs added for a study of the band edges with spin–orbit coupling (methods run: r²SCAN, r²SCAN+SOC) used 14 vCPU-minutes.", "A calculation may also rest on runs that weren't added for it."]}}